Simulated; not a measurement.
{"fragment": "CoCp(CO)2", "formula": "CoC7H5O2", "abbreviations": {"Cp": "cyclopentadienyl, C5H5"}, "face": "CoSi(100)", "about": "Part of a network of reactions for the thermal atomic layer deposition of CoSi on itself. The slab was cut from the crystal at rev-vdW-DF2's lattice (a = 4.419 Å), and is 7.5 Å thick, with its lowest 50% of atoms held and Co and Si outermost. In rev-vdW-DF2 it had the lowest surface energy, by only 1 to 3%, of 29 endings of 6 low-index faces that aren't polar, each in its smallest cell, at chemical potentials midway between those of the film's equilibria with its two neighbouring solids. In rev-vdW-DF2's tests of this slab with Cl, CO and an adatom, a finer k-mesh than the energies' moved an energy of adsorption by up to 0.008 eV (0.5%), a wider cell (where the site was the same) by 0.005 eV (0.3%), and more held layers by 0.01 eV (0.7%), where the percentages are of those energies' mean size. The clean slab has no moment in rev-vdW-DF2, but r²SCAN+rVV10 has a magnetic state that is 20 meV an atom lower, which isn't used.", "method": "Plane-wave PAW DFT. rev-vdW-DF2 made the structures and vibrations, from starts that learned potentials proposed, and r²SCAN+rVV10, optB88-vdW and RPBE are single points on those structures. optB88-vdW is close kin to rev-vdW-DF2, so their agreement shows little, and RPBE has no dispersion, so it binds large fragments too weakly. A star marks what is adsorbed. Each fragment is alone in its cell on a clean face, where a film that grows is crowded and rough. Energies are electronic, with no zero-point energy unless they say so. The slab is Co64Si64, with its lowest 64 atoms held, in a cell of 1.56 nm² by 25 Å, with a dipole correction. Its k-mesh is 2×2 shifted for structures and 2×2 shifted for energies, which are extrapolated from a Gaussian smearing of 0.2 eV. Each energy had a search for lower electronic states. rev-vdW-DF2's also tested for a magnet, and the other methods have spin only where it found one. Free molecules and solids were relaxed in rev-vdW-DF2 too, in cells and meshes of their own, and each method has one cutoff for them and the slab. Atoms count as bonded within 1.22 times the sum of their covalent radii plus 0.1 Å, and hollows of different stacking aren't told apart. Wavenumbers are with the slab held still, so by the reduced mass the stretch of a bond to one of its atoms is too low, by up to about half where that atom is much the lighter.", "search": "The learned potential PET-MAD relaxed 112 starts, which were made by bringing the free molecule down onto the face, and as that could put its centre on the slab, 72 more that were docked. It then tried 96 changes to the lowest. Another learned potential relaxed 144 more starts. DFT relaxed 4 of the proposed structures.", "known_errors": ["Against 9 binding energies of H, O and small molecules on Ru, Rh and Ir, derived from measurements, the mean absolute error was 0.33 eV (29% of the mean size) in rev-vdW-DF2, 0.49 (43%) in r²SCAN+rVV10, 0.33 (29%) in optB88-vdW and 0.29 (25%) in RPBE. In rev-vdW-DF2, all of them were too strong. RPBE's error is mostly that of NH₃ and two alkanes, which it binds too weakly or not at all. In rev-vdW-DF2, 7 differences between them of over 0.2 eV (0.61 on average) were 25% off, and 100% had the right sign. So rev-vdW-DF2 missed our pass mark (0.2 eV and 25%, with differences under 50% off and 85% right in sign). Trends between faces are barely tested. No measured case had a halogen, a precursor or a large ligand, or was on Mo or a compound.", "In all 26 whole reactions that were checked against tabulated enthalpies (of metal halides, carbonyls and RuO₄), all four methods put the way from the gaseous precursor to the film too far uphill, by a mean 1.6 to 1.9 eV a molecule (47% to 57% of the mean size). Their spread doesn't show this error, and how it's shared among the steps is unknown.", "A random 75 early fragments were searched again, about three times as hard and from another seed. In rev-vdW-DF2 that found a state over 0.1 eV lower (3% of a mean formation energy) in 6 of them, by at most 0.8 eV. The larger ones among them had had about 50 to 65 starts on PET-MAD, where later ones have 112."], "first_starts_that_became_something_else_on_PET-MAD": {"CoCp(CO)* + CO*": 3}, "adsorption_energy_eV": {"reaction": "CoCp(CO)2(g) → CoCp(CO)2*", "rev-vdW-DF2": -2.22, "r²SCAN+rVV10": -2.5, "optB88-vdW": -2.27, "RPBE": -0.79, "range": "1.71 eV, 88% of their mean size (0.28 eV without RPBE)", "signs": "agree"}, "formation_energy_eV": {"reaction": "Co(solid) + 7 CH4(g) + 2 H2O(g) → CoCp(CO)2* + 13.5 H2(g)", "rev-vdW-DF2": 7.53, "r²SCAN+rVV10": 8.72, "optB88-vdW": 7.3, "RPBE": 9.67, "range": "2.37 eV, 29% of their mean size (1.42 eV without RPBE)", "signs": "agree"}, "desorption": {"about": "Whole, by detailed balance with an ideal gas, assuming that every collision sticks with no barrier, on 15 sites a nm². It may react sooner. The adsorbate's atoms vibrate harmonically on a rigid slab, with imaginary modes and those under 50 cm⁻¹ raised to that, which understates the entropy of what is loosely bound.", "°C": [200, 300, 400], "rev-vdW-DF2_zero_point_change_on_adsorbing_eV": 0.01, "free_energy_of_adsorption_at_10_Pa_eV": {"rev-vdW-DF2": [-0.8, -0.52, -0.23], "r²SCAN+rVV10": [-1.08, -0.79, -0.51], "optB88-vdW": [-0.85, -0.56, -0.28], "RPBE": [0.63, 0.92, 1.2]}, "log10_rate_constant_per_s": {"rev-vdW-DF2": [-4.8, -0.8, 2.0], "r²SCAN+rVV10": [-7.7, -3.2, -0.1], "optB88-vdW": [-5.3, -1.2, 1.6], "RPBE": [10.5, 11.8, 12.7], "range": [18.2, 15.0, 12.8], "range_without_RPBE": [2.9, 2.4, 2.1]}}, "in_rev-vdW-DF2": {"bonded": "Co to 1 Co and 1 Si; C to 1 Co", "bonds_to_the_slab_Å": {"Co1–Si(s)": [2.39], "Co1–Co(s)": [2.6], "C14–Co(s)": [1.79]}, "own_bonds_Å": {"Co1–C2": 2.12, "Co1–C4": 2.16, "C2–C4": 1.43, "Co1–C6": 2.11, "C4–C6": 1.41, "Co1–C8": 2.07, "C6–C8": 1.45, "Co1–C10": 2.12, "C2–C10": 1.43, "C8–C10": 1.42, "Co1–C12": 1.73, "C12–O13": 1.16, "Co1–C14": 2.07, "C14–O15": 1.18}, "bader_charge_e": -0.18, "bader_charges_e": {"Co1": 0.49, "C2": -0.12, "C4": -0.07, "C6": -0.09, "C8": -0.1, "C10": -0.09, "C12": 0.94, "O13": -1.12, "C14": 0.74, "O15": -1.12}, "work_function_eV": {"clean": 4.79, "with_it": 4.28}, "d_band_centre_of_the_bonded_atoms_when_clean_eV": -1.05, "largest_move_of_a_slab_atom_Å": 0.2, "wavenumbers_cm-1": "43 52 62 66 96 107 128 152 161 215 310 330 368 375 443 477 514 538 555 569 578 803 815 819 823 849 902 911 983 1002 1039 1047 1115 1239 1340 1344 1397 1424 1813 1986 3022 3126 3138 3145 3156", "poses_and_their_eV_above_it_on_the_structures_mesh": [["Co to 1 Co and 1 Si; C to 1 Co", 0.0], ["Co to 1 Co and 1 Si; H to 1 Co; C to 1 Co", 0.06], ["Co to 1 Co and 1 Si; C to 1 Co", 0.06], ["Co to 2 Co and 1 Si; C to 1 Co (×3)", 0.21]], "structure_Å": "Co1 0.00 0.00 2.30; C2 -1.90 -0.88 2.67; H3 -2.72 -0.94 1.96; C4 -1.70 0.18 3.61; H5 -2.31 1.08 3.70; C6 -0.52 -0.09 4.34; H7 -0.07 0.54 5.09; C8 0.00 -1.35 3.86; H9 0.91 -1.84 4.22; C10 -0.87 -1.85 2.85; H11 -0.76 -2.77 2.29; C12 1.68 0.38 2.51; O13 2.77 0.61 2.80; C14 -0.34 1.99 1.82; O15 -0.34 2.86 2.61; Si(s) 0.56 -0.82 0.12; Co(s) -0.46 1.37 0.13"}, "run_times": ["a search for a fragment's poses with the learned potential PET-MAD (143 atoms): 3,022 s on 16 vCPUs (AMD EPYC).", "relaxations with a learned potential, and not DFT (143 atoms): 66 s on one shared H100.", "rev-vdW-DF2 relaxation of a slab, 5 runs (128 to 143 atoms): 64 to 1,605 s each on 16 vCPUs (AMD EPYC).", "rev-vdW-DF2 single point on a slab, with a search for lower electronic states, 3 runs (128 to 143 atoms): 55 to 2,809 s each on 16 vCPUs (AMD EPYC).", "r²SCAN+rVV10 single point on a slab, with a search for lower electronic states, 2 runs (128 to 143 atoms): 196 to 305 s each on 16 vCPUs (AMD EPYC).", "optB88-vdW single point on a slab, with a search for lower electronic states, 2 runs (128 to 143 atoms): 63 to 78 s each on 16 vCPUs (AMD EPYC).", "RPBE single point on a slab, with a search for lower electronic states, 2 runs (128 to 143 atoms): 44 to 64 s each on 16 vCPUs (AMD EPYC).", "rev-vdW-DF2 force constants of an adsorbate by finite differences in the DFT code, 3 runs (143 atoms): 1,304 to 1,454 s each on 16 vCPUs (AMD EPYC)."]}